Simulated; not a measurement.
{"formula": "Ti5Si4", "space_group": "Pnma", "property": "orbital make-up of the electronic states", "method": {"name": "r²SCAN, with Löwdin's projections of the states", "program": "our DFT code", "known_error": "In our tests on 61 crystals, our DFT code and VASP agreed within 0.05 eV on a centre and 1 point on a share nine times in ten, but another choice of orbitals often changes a share by 10 to 60% of itself, and typically moves a centre by 0.1 eV, or by 0.3 for an early metal's d and 0.7 for a metal's p."}, "notes": ["Our DFT code projects the states on free atoms' orbitals, made orthogonal by Löwdin's method, and our own script averages over energy, so counts and shares are approximate.", "A shell's centre is the mean energy of the middle 80% of its filled states, over all its element's atoms, and its marks are the means around their 10% and 90% points. Its count includes its share of the bonds, so a formally empty shell has one too.", "Energies are from the Fermi level, and states are counted down to −17 eV. A shell may have gaps between its marks, so its centre is a mean and needn't be a level. Weight in a distant band can pull a mark far out, and the centre too.", "Densities of states are of both spins, and are converged to about 5%, except beside narrow peaks and in dips. Those at the Fermi level are averaged over about 0.1 eV, so beside a steep edge they take in its tail.", "The rest of the states lies in shells that aren't named, such as most elements' outer s, or in no orbital, as between the atoms. Most metals' empty p shells aren't projected on, so their neighbours' counts and shares take in part of that weight."], "values": {"filled_shells": {"Ti 3d": {"electrons_per_atom": 3.0, "centre_eV": -1.73, "lower_mark_eV": -5.0, "upper_mark_eV": -0.3}, "Si 3p": {"electrons_per_atom": 3.1, "centre_eV": -3.21, "lower_mark_eV": -6.3, "upper_mark_eV": -1.5}}, "states_at_the_fermi_level_per_eV_per_atom": 0.52, "mean_states_per_eV_per_atom_in_ranges_from_the_fermi_level": {"−1.5 to 0 eV": 0.64, "−0.3 to 0 eV": 0.58, "0 to 0.3 eV": 0.51, "0 to 1.5 eV": 0.61}, "shares_at_the_fermi_level_percent": {"Ti 3d": 86, "Si 3p": 7, "the rest": 7}, "states_at_the_fermi_level_per_eV_per_atom_of_its_element": {"Ti 3d": 0.81, "Si 3p": 0.083}}, "structure": {"cell": {"a": 6.488, "b": 12.639, "c": 6.62}, "sites": [["Ti", "4c", 0.1642, 0.25, 0.0039], ["Ti", "8d", 0.0018, 0.0958, 0.6768], ["Ti", "8d", 0.1595, 0.6261, 0.8271], ["Si", "4c", 0.0395, 0.25, 0.3926], ["Si", "4c", 0.2996, 0.25, 0.6426], ["Si", "8d", 0.1743, 0.0381, 0.0339]], "relaxed_in": "r²SCAN", "starting_structure": "a calculated one from the Materials Cloud three-dimensional crystals database, as copied in the data set Massive Atomic Diversity"}, "ground_state": {"method": "r²SCAN", "program": "our DFT code", "energy_above_hull_meV_per_atom": 0, "magnetic_order": "none"}, "notes_on_the_results": {"notes": ["Within 1.5 eV of the Fermi level the density of states, per eV and atom and averaged over about 0.1 eV, is highest (1.12) at the upper end of that range. Within 1.5 eV of the Fermi level it is lowest (0.18) at −1.30 eV."]}, "run_times": {"this_property": ["Our DFT code, r²SCAN single point with density of states (36 atoms, 108 k-points, 600-point k-mesh for the density of states): 1.8 min on 16 vCPUs (AMD EPYC)."]}}